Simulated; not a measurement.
{"formula": "Fe2Pd8Zn", "space_group": "C2/m", "property": "magnetocrystalline anisotropy and orbital moments", "method": {"name": "r²SCAN with spin–orbit coupling, in the projected form, by second variation, summed by tetrahedra", "program": "dft", "known_error": "On 20 ferromagnetic metals in our tests, given their measured structures and orders, it had the measured easy direction for 16 and the anisotropy constant within a factor of two for 10, but another order can reverse its sign. r²SCAN has no unique form for spins that can tilt. On 60 random magnets with small cells, in the DFT code but with smearing, older PAW data and coarser k-meshes, the spin–orbit part in its multicollinear form, which we trust less, differed from the projected form's by a median of 21%, and had the other sign for 6. In the projected form, second variation came within 10% of self-consistent runs for 56 of the 58 of those that had both."}, "notes": ["The anisotropy field is 2K/M, the magnetic hardness is √(K/μ₀M²), and the bound on the energy product is for a coercivity as large as that field.", "The anisotropy is for 0 K, and includes the dipolar energy. We haven't tested the orbital moments against measurements.", "An element's sites are numbered as they come in the structure.", "The remaining notes are on the crystal's structure and ground state.", "r²SCAN puts the magnetic metals Cr, Fe and Co too low in energy beside many of their compounds, so one that has been made can seem unstable, most of all where that element is among its competing phases.", "r²SCAN can give a metal moments that are too large, or that the real one lacks, and can choose the wrong order."], "structure": {"cell": {"a": 13.698, "b": 3.959, "c": 6.089, "beta": 105.86}, "sites": [["Fe", "4i", 0.2772, 0, 0.3484], ["Pd", "4i", 0.0995, 0, 0.462], ["Pd", "4i", 0.1787, 0, 0.9207], ["Pd", "4i", 0.3528, 0, 0.795], ["Pd", "4i", 0.4568, 0, 0.2663], ["Zn", "2a", 0, 0, 0]], "relaxed_in": "r²SCAN", "starting_structure": "a calculated one from the Alexandria database"}, "values": {"anisotropy_constant_MJ_per_m3": 0.75, "anisotropy_energy_meV_per_magnetic_atom": 0.37, "easy_axis": "b", "hard_axis": "[0.48 0 1]", "direction_is_clear_of_the_k_point_error": true, "anisotropy_field_T": 3.0, "magnetic_hardness_parameter": 1.54, "bound_on_the_energy_product_kJ_per_m3": 79, "spin_magnetisation_T": 0.63, "orbital_moments_μB": {"spins along b": {"Fe": 0.056, "Pd1": 0.031, "Pd2": 0.026, "Pd3": 0.028, "Pd4": 0.021}, "spins along [−0.39 0 1]": {"Fe": 0.061, "Pd1": 0.028, "Pd2": 0.026, "Pd3": 0.027, "Pd4": 0.021}}}, "ground_state": {"method": "r²SCAN", "program": "dft", "energy_above_hull_meV_per_atom": 24, "magnetic_order": "ferromagnetic"}, "notes_on_the_results": {"notes": ["Spin–orbit coupling is added to the collinear state by second variation. In r²SCAN the spin moments within atomic spheres are Fe 3.50, Pd1 0.26, Pd2 0.24, Pd3 0.25, Pd4 0.18 μB.", "The easiest direction is b. Spins along [−0.39 0 1] cost 0.370 meV per magnetic atom more, and along [0.48 0 1], the hardest, 0.428. The barrier between the first two is K = 0.75 MJ/m³, to within about 0.02 from the k-points and how they are summed.", "In meV per magnetic atom, the energy along [−0.39 0 1] less that along b is made of +0.344 from spin–orbit coupling in second variation with smearing, +0.007 from removing the smearing and +0.018 from the dipolar fields between the atoms (without a sample's shape). Half the change in each element's spin–orbit energy is Fe −0.014, Pd +0.348, Zn +0.000. That splits what two elements cause together equally between them, and would add up to the first part if second order were exact.", "Orbital moments are means over a site's atoms, projected on orthogonalised (Löwdin) atomic orbitals, in second variation, and positive where parallel to the atom's spin.", "The dipolar part is summed over the spin density of the run without spin–orbit coupling. It leaves out each atom's field on itself, taking an atom to be all the points that lie nearest to it.", "In its projected form, r²SCAN sees the spin density only along the direction that is being tested, so a tilt of the spins away from that direction has no exchange field.", "The finest k-mesh has 2,160 points. The directions' energies are summed on it by tetrahedra, which have no smearing but converge more slowly with the k-mesh. The density, the spin and orbital moments and the elements' shares have a Gaussian smearing of 0.1 eV. The PAW data and the cutoff, of 561 eV, are the defaults of the DFT code."]}, "run_times": {"this_property": ["r²SCAN single point (11 atoms, 270 k-points, spin-polarised): 38 s on 8 vCPUs (Intel Xeon).", "NumPy and SciPy, dipolar sum over the spin density: 5 s on 8 vCPUs (Intel Xeon).", "r²SCAN single point with force-theorem magnetic anisotropy, continued from the converged state (11 atoms, 270 k-points, 2,160-point k-mesh for the non-self-consistent bands, spin-polarised): 5.7 min on 8 vCPUs (Intel Xeon).", "Together these used 51 vCPU-minutes."]}}